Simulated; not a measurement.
{"formula": "(C4H4N2)(C6H2O2F4)", "space_group": "P-1", "property": "orbital make-up of the electronic states", "method": {"name": "r²SCAN+rVV10, with Löwdin's projections of the states", "program": "our DFT code", "known_error": "In our tests on 61 crystals, our DFT code and VASP agreed within 0.05 eV on a centre and 1 point on a share nine times in ten, but another choice of orbitals often changes a share by 10 to 60% of itself, and typically moves a centre by 0.1 eV, or by 0.3 for an early metal's d and 0.7 for a metal's p."}, "notes": ["Our DFT code projects the states on free atoms' orbitals, made orthogonal by Löwdin's method, and our own script averages over energy, so counts and shares are approximate.", "A shell's centre is the mean energy of the middle 80% of its filled states, over all its element's atoms, and its marks are the means around their 10% and 90% points. Its count includes its share of the bonds, so a formally empty shell has one too.", "What a shell has below the lowest energy that is counted, as in the 2s bands of N, O and F, is left out, so its count can be short.", "Energies are from the valence-band top, and states are counted down to −12 eV. A shell may have gaps between its marks, so its centre is a mean and needn't be a level. Weight in a distant band can pull a mark far out, and the centre too.", "The shares of the highest filled and the lowest empty state are means over any states that are degenerate with them. Those within 0.3 eV can differ, since a flatter band nearby can outweigh that state.", "The rest of the states lies in shells that aren't named, such as most elements' outer s, or in no orbital, as between the atoms."], "caution": "The crystal's structure or ground state is in some doubt; see the notes after the results.", "structure": {"cell": {"a": 3.506, "b": 7.533, "c": 9.324, "alpha": 87.4, "beta": 85.11, "gamma": 77.41}, "sites": [["C", "2i", 0.025, 0.3402, 0.4325], ["C", "2i", 0.1061, 0.6428, 0.4236], ["C", "2i", 0.1381, 0.4822, 0.3505], ["C", "2i", 0.3252, 0.1606, 0.943], ["C", "2i", 0.4003, 0.0024, 0.8649], ["H", "2i", 0.1835, 0.2908, 0.8971], ["H", "2i", 0.3174, 0.3475, 0.1716], ["H", "2i", 0.3209, 0.0041, 0.7552], ["O", "2i", 0.2736, 0.4738, 0.2116], ["N", "2i", 0.4253, 0.1572, 0.0782], ["F", "2i", 0.0368, 0.1816, 0.3696], ["F", "2i", 0.213, 0.7857, 0.3526]], "relaxed_in": "r²SCAN+rVV10", "starting_structure": "a measured one from the Crystallography Open Database"}, "values": {"filled_shells": {"C 2p": {"electrons_per_atom": 2.3, "centre_eV": -6.1, "lower_mark_eV": -9.9, "upper_mark_eV": -1.4}, "H 1s": {"electrons_per_atom": 0.5, "centre_eV": -7.05, "lower_mark_eV": -9.8, "upper_mark_eV": -4.0}, "O 2p": {"electrons_per_atom": 4.6, "centre_eV": -5.15, "lower_mark_eV": -9.5, "upper_mark_eV": -1.6}, "N 2p": {"electrons_per_atom": 3.2, "centre_eV": -4.89, "lower_mark_eV": -8.9, "upper_mark_eV": -2.0}, "F 2p": {"electrons_per_atom": 5.2, "centre_eV": -6.83, "lower_mark_eV": -9.8, "upper_mark_eV": -4.3}}, "shares_within_0.3_eV_of_the_valence_band_top_percent": {"C 2p": 58, "O 2p": 33, "F 2p": 6, "the rest": 2}, "shares_within_0.3_eV_of_the_conduction_band_bottom_percent": {"N 2p": 57, "C 2p": 39, "the rest": 4}, "shares_of_the_highest_filled_state_percent": {"C 2p": 62, "O 2p": 31, "F 2p": 6, "the rest": 1}, "shares_of_the_lowest_empty_state_percent": {"N 2p": 58, "C 2p": 37, "the rest": 4}}, "ground_state": {"method": "r²SCAN+rVV10", "program": "our DFT code", "energy_above_hull_meV_per_atom": 352, "magnetic_order": "none"}, "notes_on_the_results": {"notes": ["The remaining notes are on the crystal's structure and ground state.", "Its volume ends 8% smaller than in the measured structure from which it began. The calculation leaves out thermal and zero-point expansion.", "In our tests on crystals of molecules, so narrow a gap in r²SCAN+rVV10 was typically 25 to 40% narrower than HSE06's, which may itself be too narrow."]}, "run_times": {"this_property": ["Our DFT code, r²SCAN+rVV10 single point with density of states (24 atoms, 96 k-points, 768-point k-mesh for the density of states): 35 s on 16 vCPUs (AMD EPYC)."]}}